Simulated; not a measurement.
{"formula": "RbLiSnCl4", "space_group": "P2_1/m", "property": "band gap", "method": {"name": "HSE06, without phonons or spin–orbit coupling, but for the values that name the coupling", "program": "dft"}, "notes": ["HSE06's band edges were sought on its k-mesh, at points where the ground state's bands lie at or near their edges, and where its own levels pointed to a narrower gap. So a place that symmetry doesn't fix is usually taken from those bands, and is only rough.", "The change that spin–orbit coupling makes to the gap is from HSE06 made self-consistent with it.", "If this is a halide perovskite, its gap with the coupling is far too narrow: in our tests by 0.5 eV with germanium, and in static cubic cells by 1.1 to 2.1 with tin and 1.5 with lead.", "Coordinates of k are in the reciprocal axes of the conventional cell."], "values": {"band_gap_eV": 4.42, "gap_type": "direct", "valence_top_at": "near k = (0.5, 0.28, 0)", "conduction_bottom_at": "near k = (0.5, 0.28, 0)", "least_direct_gap_eV": 4.42, "band_gap_with_spin_orbit_eV": 4.36, "least_direct_gap_with_spin_orbit_eV": 4.36}, "structure": {"cell": {"a": 6.634, "b": 6.897, "c": 9.025, "beta": 110.93}, "sites": [["Rb", "2e", 0.236, 0.25, 0.4511], ["Li", "2e", 0.7348, 0.25, 0.8143], ["Sn", "2e", 0.2841, 0.25, 0.9839], ["Cl", "2e", 0.8995, 0.25, 0.6365], ["Cl", "2e", 0.9526, 0.25, 0.081], ["Cl", "4f", 0.4967, 0.0097, 0.2175]], "relaxed_in": "r²SCAN+rVV10", "starting_structure": "a calculated one from the Alexandria database"}, "ground_state": {"method": "r²SCAN+rVV10", "program": "dft", "energy_above_hull_meV_per_atom": 56, "band_gap_eV": 3.8, "band_gap_with_spin_orbit_eV": 3.73, "magnetic_order": "none"}, "notes_on_the_results": {"on_the_method": {"known_error": "In our tests on ten ionic halides to which it gave 4 to 6 eV, HSE06 was 1.1 to 2.6 eV narrower than the measured band gap."}}, "run_times": {"this_property": ["HSE06 single point with band energies, 2 runs (14 atoms): 17 s (12 k-points, bands at 2 k-points) and 30 s (18 k-points, bands at 9 k-points) on 16 vCPUs (Intel Xeon).", "HSE06+SOC single point with band energies (14 atoms, 12 k-points, bands at 2 k-points): 47 s on 16 vCPUs (AMD EPYC).", "Together these used 25 vCPU-minutes."]}}